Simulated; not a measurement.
{"formula": "Mg14CoAlO16", "space_group": "Pmmm", "property": "band gap", "method": {"name": "HSE06, without phonons or spin–orbit coupling", "program": "dft", "known_error": "In our tests on 44 magnetic insulators of 3d metals, HSE06 missed the measured gap, mostly an edge of absorption, by 0.7 eV on average, and was usually too wide."}, "notes": ["The remaining notes are on the crystal's structure and ground state.", "r²SCAN+U can choose the wrong magnetic order, or give one to a crystal that really has none."], "caution": "The crystal's structure or ground state is in some doubt; see the notes after the results.", "structure": {"cell": {"a": 4.193, "b": 8.397, "c": 8.416}, "sites": [["Mg", "1a", 0, 0, 0], ["Mg", "1c", 0, 0, 0.5], ["Mg", "2o", 0.5, 0.2537, 0], ["Mg", "2p", 0.5, 0.2504, 0.5], ["Mg", "2s", 0.5, 0, 0.2479], ["Mg", "2t", 0.5, 0.5, 0.2434], ["Mg", "4u", 0, 0.2522, 0.2448], ["Co", "1e", 0, 0.5, 0], ["Al", "1g", 0, 0.5, 0.5], ["O", "1b", 0.5, 0, 0], ["O", "1d", 0.5, 0, 0.5], ["O", "1f", 0.5, 0.5, 0], ["O", "1h", 0.5, 0.5, 0.5], ["O", "2m", 0, 0.2384, 0], ["O", "2n", 0, 0.2644, 0.5], ["O", "2q", 0, 0, 0.2559], ["O", "2r", 0, 0.5, 0.2811], ["O", "4v", 0.5, 0.2512, 0.2511]], "relaxed_in": "r²SCAN+U (U = 2.3 eV on Co)", "starting_structure": "a calculated one from the Materials Project"}, "values": {"band_gap_eV": 2.16, "gap_type": null, "least_direct_gap_eV": null, "sizes_of_the_largest_moments_within_atomic_spheres_μB": {"Co": 1.81}}, "ground_state": {"method": "r²SCAN+U", "program": "dft", "energy_above_hull_meV_per_atom": 62, "band_gap_eV": 1.73, "magnetic_order": "antiferromagnetic"}, "notes_on_the_results": {"notes": ["Whether the gap is direct is left open, since the calculated cell, of 64 atoms, is nearly 32 copies of a smaller one, whose bands it folds together.", "The remaining notes are on the crystal's structure and ground state.", "The lowest calculated mixture of competing phases rests on the fitted energy of Co, with which that metal's compounds are usually off by 0.1 eV for each of its atoms, and seldom by over 0.3. Alloys and other metal-rich compounds of Co are left out in r²SCAN+U, and one of them might lower the mixture."]}, "run_times": {"this_property": ["HSE06 single point, 2 runs (64 atoms, 2×2×2 k-mesh, spin-polarised): 46 to 48 s each on 16 vCPUs (AMD EPYC).", "PBEsol+U single point (64 atoms, 9 k-points, spin-polarised): 19 s on 4 vCPUs (AMD EPYC).", "Together these used 26 vCPU-minutes."]}}